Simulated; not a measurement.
{"formula": "Mn4Nb2O9", "space_group": "P-3c1", "property": "the electronic and static permittivities, Born charges and optical vibrations at Γ", "method": {"name": "the dielectric response, starting from the crystal as relaxed in r²SCAN+U (U = 1.7 eV on Mn)", "program": "our DFT code", "run_in": "r²SCAN+U, with HSE06's ε∞", "as_run": ["Our DFT code calculated the vibrations at Γ and the Born charges in r²SCAN+U, from the forces and the Berry phases with atoms moved, for the relaxed crystal, in its magnetic order. Perturbation theory here doesn't take that functional with spin, so the electronic permittivity is HSE06's, on the same structure. In our tests HSE06's electronic permittivity was 5% below the measured one in MnO, and 7 to 25% below PBEsol+U's in four oxides."], "by_quantity": ["birefringence: HSE06, on the structure from r²SCAN+U, of the electrons alone, at long wavelengths; in size", "electronic permittivity: HSE06, on the structure from r²SCAN+U", "refractive index: HSE06, on the structure from r²SCAN+U, of the electrons alone, at long wavelengths"], "in_general": "Perturbation theory gives the electronic permittivity and, except in most magnets, the Born charges. Where it can't take the ground state's functional, another stands in. Harmonic vibrations give the ions' part. Against measurements, r²SCAN's electronic permittivity was typically 5% off (HSE06's 2%), at worst 31% high or 66% low, and the top frequency 3%. Across 120 crystals, r²SCAN's static permittivity was typically 4% off below 20, and 21% above. Our DFT code gives the electrons' response and force constants. A repeat uses VASP. Our own scripts take slopes where runs give only forces or Berry phases, impose symmetry and sum rules, find the modes, and apply Gonze and Lee's formulas."}, "notes": ["Our DFT code calculated the vibrations at Γ and the Born charges in r²SCAN+U, from the forces and the Berry phases with atoms moved, for the relaxed crystal, in its magnetic order. Perturbation theory here doesn't take that functional with spin, so the electronic permittivity is HSE06's, on the same structure. In our tests HSE06's electronic permittivity was 5% below the measured one in MnO, and 7 to 25% below PBEsol+U's in four oxides."], "structure": {"cell": {"a": 5.321, "c": 14.316}, "sites": [["Mn", "4d", "1/3", "2/3", 0.0182], ["Mn", "4d", "1/3", "2/3", 0.3022], ["Nb", "4c", 0, 0, 0.1423], ["O", "6f", 0.2782, 0, 0.25], ["O", "12g", 0.0271, 0.336, 0.9142]], "relaxed_in": "r²SCAN+U (U = 1.7 eV on Mn)", "starting_structure": "a measured one from the Crystallography Open Database"}, "values": {"electronic_permittivity": "4.62 (in HSE06, on the structure from r²SCAN+U)", "static_permittivity": 17.9, "refractive_index": "2.15 (in HSE06, on the structure from r²SCAN+U)", "birefringence": "0.076 (in HSE06, on the structure from r²SCAN+U)", "lowest_optical_vibration_at_Γ_in_cm⁻¹": "68 (in r²SCAN+U)", "highest_vibration_at_Γ_without_the_longitudinal_shift_in_cm⁻¹": "757 (in r²SCAN+U)", "highest_vibration_at_Γ_with_the_longitudinal_shift_in_cm⁻¹": 757}, "notes_on_the_results": {"notes": ["Electronic permittivity ε∞, with the ions held: 4.73 in the plane of a and b and 4.40 along c, with a mean of 4.62. Well below the gap and above the vibrations, the mean gives a refractive index of 2.150, and the birefringence is 0.076, with the lower index for a field along c.", "Born charges in e, as means over directions: Mn1 +2.74, Mn2 +2.40 (principal values +1.80, +2.70 and +2.70), Nb +5.71, O1 −2.44 (principal values −3.05, −2.66 and −1.59), O2 −2.40 (principal values −4.05, −1.78 and −1.37).", "Static permittivity, with the ions free and the cell held: 17.0 in the plane of a and b and 19.7 along c, with a mean of 17.9. Of the 13.3 that the ions add to the mean, 2.47 comes from the vibration at 235 cm⁻¹ (kinetic energy 53% O and 46% Mn), 2.13 from that at 264 cm⁻¹ (72% O and 26% Nb) and 1.53 from that at 211 cm⁻¹ (85% Mn and 15% O). The lowest vibration that adds 0.1 or more is at 68 cm⁻¹ (43% Mn, 37% Nb and 21% O), and adds 0.21. The polar vibrations' mean frequency, weighted by what each adds and taken over inverse squares, is 222 cm⁻¹.", "Optical vibrations at Γ, without the longitudinal shift, run from 68 to 757 cm⁻¹, and number 87. The lowest one's kinetic energy is 43% Mn, 37% Nb and 21% O, and the highest one's 95% O. With the field that a long polar wave brings, the polar vibrations reach 752 cm⁻¹ at most, so the highest frequency is still the 757 of one that isn't polar.", "For comparison, the crystal was relaxed again and calculated wholly in PBEsol, with a U of 3.9 eV on Mn. Its volume there is 0.2% smaller. That gives a mean electronic permittivity of 5.26 and a static one of 19.0, with the lowest vibration at 66 cm⁻¹."]}, "run_times": {"this_calculation": ["Our DFT code, r²SCAN+U finite-difference Γ-point phonons with their ground state (30 atoms, 50 k-points, spin-polarised): 12 min on 16 vCPUs (AMD EPYC).", "Our DFT code, r²SCAN+U single point with Berry-phase polarisation, 16 runs (30 atoms, 72 k-points, spin-polarised): 1.8 to 7.2 min each on 16 vCPUs, summing to 58 min.", "Our DFT code, HSE06 single point (30 atoms, 36 k-points, spin-polarised): 2.3 min on 16 vCPUs (Intel Xeon).", "Our DFT code, HSE06 DFPT permittivity and Born charges with their ground state (30 atoms, 36 k-points, spin-polarised): 15 min on 32 vCPUs (Intel Xeon).", "Our DFT code, PBEsol+U single point (30 atoms, 36 k-points, spin-polarised): 23 s on 4 vCPUs (Intel Xeon).", "Our DFT code, PBEsol+U single point (30 atoms, 144 k-points, spin-polarised): 42 s on 16 vCPUs (AMD EPYC).", "Our DFT code, PBEsol+U relaxation (30 atoms, 36 k-points, spin-polarised, 6 steps): 25 s on 16 vCPUs (Intel Xeon).", "Our DFT code, PBEsol+U single point with band energies, 2 runs (30 atoms, 144 k-points, spin-polarised): 24 s (bands at 4 k-points) and 43 s (bands at 48 k-points) on 16 vCPUs (AMD EPYC).", "Our DFT code, PBEsol+U DFPT Γ-point phonons, permittivity and Born charges with their ground state (30 atoms, 50 k-points, 72-point k-mesh for the field's response in a reduced basis, spin-polarised): 25 min on 16 vCPUs (AMD EPYC).", "Together these used 34 vCPU-hours."]}}